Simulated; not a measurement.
{"formula": "Mn2F7", "space_group": "C2/m", "property": "a calculation that gave no result", "of": {"calculation": "magnetocrystalline anisotropy", "settings": {"functional": "r2SCAN", "self-consistent": false}}, "method": {"name": "magnetocrystalline anisotropy, for the crystal as relaxed in r²SCAN+U (U = 1.7 eV on Mn)", "program": "dft"}, "notes": ["The remaining notes are on the crystal's structure and ground state.", "In our tests on five chlorides and bromides, the gap in r²SCAN with a U was up to 1.5 eV too narrow. We have tested no fluoride, whose gap may be several eV too narrow.", "r²SCAN+U can choose the wrong magnetic order, or give one to a crystal that really has none.", "With a U, an order of the d orbitals can distort a crystal far more than it really does."], "caution": "The crystal's structure or ground state is in some doubt; see the notes after the results.", "structure": {"cell": {"a": 9.469, "b": 10.442, "c": 6.3, "beta": 129.83}, "sites": [["Mn", "2a", 0, 0, 0], ["Mn", "2d", 0, 0.5, 0.5], ["Mn", "4e", 0.25, 0.25, 0], ["F", "4i", 0.2648, 0, 0.3697], ["F", "8j", 0.0676, 0.1243, 0.8645], ["F", "8j", 0.0705, 0.371, 0.786], ["F", "8j", 0.2496, 0.2177, 0.7275]], "relaxed_in": "r²SCAN+U (U = 1.7 eV on Mn)", "starting_structure": "a guess, made by putting other elements into another crystal's structure, and relaxing or resizing it with learned potentials"}, "ground_state": {"method": "r²SCAN+U", "program": "dft", "energy_above_hull_meV_per_atom": 30, "magnetic_order": "ferromagnetic"}, "notes_on_the_results": {"notes": ["The anisotropy is not settled, since the spins' response to spin–orbit coupling comes out unstable. An unstable response may be the method's fault, or the calculated collinear order may be no minimum.", "The remaining notes are on the crystal's structure and ground state.", "The crystal's relaxation began in space group Imma with 18 atoms in the primitive cell, and didn't keep that symmetry.", "Another structure of this formula, one from the Materials Project in space group P2_1, lies 9 meV per atom below the crystal."]}, "run_times": {"this_calculation": ["r²SCAN single point with force-theorem magnetic anisotropy, stopped by an error, 3 runs (18 atoms, 80 k-points, spin-polarised): 70 s to 1.7 min each on 16 vCPUs, summing to 4.4 min."]}}